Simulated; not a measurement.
{"formula": "Ni2Si", "space_group": "P-62m", "property": "surface energy and work function", "of": {"face": "(1 0 -1 0)", "termination": "Ni, with Si at 0.24 Å, Ni at 0.50 Å and Ni2Si at 2.07 Å beneath it as cut"}, "method": {"name": "r²SCAN on a slab", "program": "dft", "known_error": "In our r²SCAN tests, work functions were 0.2 eV too low on average and up to 0.7 (37 faces of 16 crystals), and five elements' mean surface energies within 21% of measurement; compounds' are untested."}, "notes": ["The slab has no spin, so any moment that Ni would take up at the face is left out.", "The surface stress is rough: in our test on one face of a metal, it went from 0.8 to 1.9 N/m with the mesh and the thickness.", "The cut breaks 34.2 Ni–Si (2.28 to 2.43 Å) and 22.8 Ni–Ni (2.55 Å) bonds per nm², for the two new faces together.", "The slab is bare and stoichiometric. A learned potential (PET-OMat) chose its cut and starting positions, from which r²SCAN relaxed it. A reconstruction may have been missed, and no other thickness was tried."], "values": {"surface_energy_J_per_m2": 2.29, "work_function_eV": 4.99, "tensile_surface_stress_averaged_over_directions_N_per_m": 4.0, "outer_atoms_move_out_from_slab_middle_A": {"Ni": -0.09}}, "measured": ["Measured on Ni2Si (Pnma): work function 4.94 eV.", "Measured on Ni2Si (Pnma): work function 4.9 eV."], "structure": {"cell": {"a": 6.357, "c": 2.757}, "sites": [["Ni", "3f", 0.3764, 0, 0], ["Ni", "3g", 0.714, 0, 0.5], ["Si", "1a", 0, 0, 0], ["Si", "2d", "1/3", "2/3", 0.5]], "relaxed_in": "r²SCAN", "starting_structure": "a calculated one from the Open Quantum Materials Database", "slab": {"atoms": 27, "thickness_A": 16.5, "surface_cell": {"a": 2.76, "b": 6.36, "gamma": 90.0}}}, "ground_state": {"method": "r²SCAN", "program": "dft", "energy_above_hull_meV_per_atom": 0, "magnetic_order": "none"}, "run_times": {"this_property": ["The learned potential PET-OMat, first guess at the structure, which DFT may not use (9 atoms): 9 s on 4 vCPUs (AMD EPYC).", "The learned potential PET-OMat, screening and relaxations of candidate slabs, 3 runs (at most 112 atoms): from 56 s (1 face) to 2.3 min (9 faces) on 16 vCPUs, summing to 4.3 min.", "r²SCAN relaxation in a fixed cell, 4 runs (cell with vacuum): from 42 s (27 atoms, 84 k-points, 4 steps) to 60 s (36 atoms, 56 k-points, 4 steps) on 16 vCPUs (AMD EPYC), summing to 3.4 min.", "r²SCAN single point, 4 runs (cell with vacuum): from 47 s (36 atoms, 100 k-points) to 58 s (45 atoms, 64 k-points) on 16 vCPUs (AMD EPYC), summing to 3.5 min.", "r²SCAN single point, 3 runs (9 atoms): from 89 s (2,100 k-points) to 93 s (2,160 k-points) on 4 vCPUs (AMD EPYC), summing to 4.6 min.", "Together these used 3.3 vCPU-hours.", "These runs were for 4 cuts of its faces together."]}}